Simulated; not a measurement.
{"formula": "Hf2CoGe", "space_group": "Amm2", "property": "orbital make-up of the electronic states", "method": {"name": "r²SCAN, with Löwdin's projections of the states", "program": "our DFT code", "known_error": "In our tests on 61 crystals, our DFT code and VASP agreed within 0.05 eV on a centre and 1 point on a share nine times in ten, but another choice of orbitals often changes a share by 10 to 60% of itself, and typically moves a centre by 0.1 eV, or by 0.3 for an early metal's d and 0.7 for a metal's p."}, "notes": ["Our DFT code projects the states on free atoms' orbitals, made orthogonal by Löwdin's method, and our own script averages over energy, so counts and shares are approximate.", "A shell's centre is the mean energy of the middle 80% of its filled states, over all its element's atoms, and its marks are the means around their 10% and 90% points. Its count includes its share of the bonds, so a formally empty shell has one too.", "Energies are from the Fermi level, and states are counted down to −12 eV, or −17 for Hf 5d, Ge 4s and Ge 4p. A shell may have gaps between its marks, so its centre is a mean and needn't be a level. Weight in a distant band can pull a mark far out, and the centre too.", "Densities of states are of both spins, and are converged to about 5%, except beside narrow peaks and in dips. Those at the Fermi level are averaged over about 0.1 eV, so beside a steep edge they take in its tail.", "The rest of the states lies in shells that aren't named, such as most elements' outer s, or in no orbital, as between the atoms. Most metals' empty p shells aren't projected on, so their neighbours' counts and shares take in part of that weight.", "These states are calculated without spin–orbit coupling, which would split Hf 5d.", "The remaining notes are on the crystal's structure and ground state.", "r²SCAN puts the magnetic metals Cr, Fe and Co too low in energy beside many of their compounds, so one that has been made can seem unstable, most of all where that element is among its competing phases.", "r²SCAN can give a metal moments that are too large, or that the real one lacks, and can choose the wrong order."], "caution": "The crystal's structure or ground state is in some doubt; see the notes after the results.", "values": {"filled_shells": {"Hf 5d": {"electrons_per_atom": 3.1, "centre_eV": -2.41, "lower_mark_eV": -6.0, "upper_mark_eV": -0.6}, "Co 3d": {"electrons_per_atom": 7.8, "centre_eV": -2.34, "lower_mark_eV": -3.6, "upper_mark_eV": -1.0}, "Ge 4s": {"electrons_per_atom": 1.3, "centre_eV": -9.59, "lower_mark_eV": -10.7, "upper_mark_eV": -6.1}, "Ge 4p": {"electrons_per_atom": 3.2, "centre_eV": -3.46, "lower_mark_eV": -5.6, "upper_mark_eV": -1.1}}, "states_at_the_fermi_level_per_eV_per_atom": 0.51, "mean_states_per_eV_per_atom_in_ranges_from_the_fermi_level": {"−1.5 to 0 eV": 0.71, "−0.3 to 0 eV": 0.36, "0 to 0.3 eV": 0.66, "0 to 1.5 eV": 0.71}, "shares_at_the_fermi_level_percent": {"Hf 5d": 59, "Co 3d": 25, "Ge 4p": 6, "the rest": 9}, "states_at_the_fermi_level_per_eV_per_atom_of_its_element": {"Hf 5d": 0.6, "Co 3d": 0.51, "Ge 4s": 0.006, "Ge 4p": 0.13}}, "structure": {"cell": {"a": 3.832, "b": 3.62, "c": 9.961}, "sites": [["Hf", "2a", 0, 0, 0], ["Hf", "2b", 0.5, 0, 0.2894], ["Co", "2a", 0, 0, 0.7353], ["Ge", "2b", 0.5, 0, 0.5719]], "relaxed_in": "r²SCAN", "starting_structure": "a calculated one from the Alexandria database"}, "ground_state": {"method": "r²SCAN", "program": "our DFT code", "energy_above_hull_meV_per_atom": 46, "magnetic_order": "antiferromagnetic"}, "notes_on_the_results": {"notes": ["Within 1.5 eV of the Fermi level the density of states, per eV and atom and averaged over about 0.1 eV, is highest (1.17) at the lower end of that range. Within 1.5 eV of the Fermi level it is lowest (0.33) at −0.20 eV.", "The remaining notes are on the crystal's structure and ground state.", "A non-collinear magnetic order, of which none was calculated, is likely to be lower.", "In its magnetic order, a distortion shifts atoms by up to 0.02 Å, which is averaged out in the structure that is given."]}, "run_times": {"this_property": ["Our DFT code, r²SCAN single point with density of states (16 atoms, 180 k-points, 1,210-point k-mesh for the density of states, spin-polarised): 8.8 min on 16 vCPUs (Intel Xeon)."]}}